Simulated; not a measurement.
{"formula": "Hf15SiO32", "space_group": "P1", "property": "effective masses", "method": {"name": "r²SCAN without spin–orbit coupling or phonons, as the bare bands' conductivity masses, averaged over each edge's carriers at 300 K", "program": "The DFT code and BoltzTraP2 26.3.1", "known_error": "We have no test on bands as narrow as its holes', whose masses depend strongly on the functional, and whose real carriers often hop as small polarons, while in our tests the electrons' masses of 12 semiconductors were 8% off HSE06's."}, "notes": ["A carrier's mass is the harmonic mean over directions.", "The distance to the next band is the least at one k-point, among the states within 0.1 eV of the edge.", "The calculated cell is nearly 4 copies of a smaller one. That folds the bands, so the next band can be the same one, brought from another wavevector.", "The remaining notes are on the crystal's structure and ground state.", "The gap in r²SCAN is typically 20 to 30% too narrow, by our tests."], "values": {"electron_mass_mₑ": 2.7, "electron_masses_by_direction_mₑ": {"at 16° from [110]": 1.8, "at 17° from [1−11]": 2.3, "at 16° from [1−1−1]": 11}, "electron_density_of_states_mass_mₑ": 3.4, "effective_density_of_conduction_states_at_300_K_per_cm3": 1.6e+20, "distance_to_the_next_conduction_band_eV": 0.08, "hole_mass_mₑ": 4.6, "hole_masses_by_direction_mₑ": {"at 25° from [1−10]": 3.4, "at 18° from [01−1]": 4.5, "at 8° from [111]": 7.5}, "hole_density_of_states_mass_mₑ": 6.7, "effective_density_of_valence_states_at_300_K_per_cm3": 4.3e+20, "distance_to_the_next_valence_band_eV": 0.03}, "structure": {"cell": {"a": 6.767, "b": 7.937, "c": 10.221, "alpha": 90.15, "beta": 90.93, "gamma": 92.72}, "sites": [["Hf", "1a", 0, 0, 0], ["Hf", "1a", 0.0004, 0.0068, 0.5012], ["Hf", "1a", 0.0176, 0.4348, 0.0468], ["Hf", "1a", 0.243, 0.7469, 0.7912], ["Hf", "1a", 0.2538, 0.7452, 0.2986], ["Hf", "1a", 0.2606, 0.1942, 0.7528], ["Hf", "1a", 0.2766, 0.1834, 0.2528], ["Hf", "1a", 0.5017, 0.5012, 0.0059], ["Hf", "1a", 0.5038, 0.4979, 0.5094], ["Hf", "1a", 0.5158, 0.9389, 0.0429], ["Hf", "1a", 0.5177, 0.9429, 0.5458], ["Hf", "1a", 0.7493, 0.2602, 0.7903], ["Hf", "1a", 0.7557, 0.6879, 0.7518], ["Hf", "1a", 0.7674, 0.2554, 0.3016], ["Hf", "1a", 0.7697, 0.6921, 0.2535], ["Si", "1a", 0.0491, 0.4481, 0.547], ["O", "1a", 0.0291, 0.598, 0.6672], ["O", "1a", 0.041, 0.2286, 0.8902], ["O", "1a", 0.0492, 0.6167, 0.1842], ["O", "1a", 0.0579, 0.2213, 0.3889], ["O", "1a", 0.2062, 0.9659, 0.6495], ["O", "1a", 0.2069, 0.5611, 0.4396], ["O", "1a", 0.2175, 0.5634, 0.9283], ["O", "1a", 0.2222, 0.9548, 0.1463], ["O", "1a", 0.2774, 0.375, 0.61], ["O", "1a", 0.2913, 0.9779, 0.8997], ["O", "1a", 0.3007, 0.3692, 0.1188], ["O", "1a", 0.3034, 0.9762, 0.402], ["O", "1a", 0.459, 0.7196, 0.6476], ["O", "1a", 0.4643, 0.3117, 0.8737], ["O", "1a", 0.471, 0.7085, 0.1516], ["O", "1a", 0.4845, 0.3228, 0.3678], ["O", "1a", 0.5387, 0.7285, 0.894], ["O", "1a", 0.5389, 0.1295, 0.6762], ["O", "1a", 0.549, 0.7173, 0.3966], ["O", "1a", 0.5577, 0.1173, 0.1829], ["O", "1a", 0.6644, 0.4621, 0.6736], ["O", "1a", 0.7185, 0.0649, 0.9257], ["O", "1a", 0.7205, 0.0631, 0.4273], ["O", "1a", 0.7227, 0.4581, 0.159], ["O", "1a", 0.7929, 0.4811, 0.9108], ["O", "1a", 0.7967, 0.8785, 0.6213], ["O", "1a", 0.7996, 0.8634, 0.1129], ["O", "1a", 0.8336, 0.4637, 0.4429], ["O", "1a", 0.9608, 0.2512, 0.6352], ["O", "1a", 0.9696, 0.8095, 0.8649], ["O", "1a", 0.9719, 0.2052, 0.147], ["O", "1a", 0.9743, 0.8193, 0.3681]], "relaxed_in": "r²SCAN", "starting_structure": "a calculated one from the Open Quantum Materials Database"}, "ground_state": {"method": "r²SCAN", "program": "dft", "energy_above_hull_meV_per_atom": 51, "magnetic_order": "none"}, "run_times": {"this_property": ["r²SCAN single point with band energies, 6 runs (48 atoms, 24 k-points): from 39 s (bands at 1 k-point) to 6.3 min (bands at 270 k-points) on 16 vCPUs, summing to 21 min.", "BoltzTraP2, band interpolation and Boltzmann transport (48 atoms, 10 bands, 580 irreducible k-points): 7 s on 4 vCPUs (AMD EPYC).", "Together these used 5.7 vCPU-hours."]}}